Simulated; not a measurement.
{"material": "amorphous Tb₀.₈La₀.₂O₁.₅ on GaN", "family": "amorphous insulators on GaN and silicon carbide", "design": {"channel": "GaN", "host": "Tb", "guest": "La", "share": 0.2, "nitrogen": 0}, "what": "one periodic stack of amorphous Tb₀.₈La₀.₂O₁.₅ and GaN(0001), with two interfaces", "formula": "Ga120La8Tb32H18N120O69", "method": "Quenched from the melt with the learned potential PET-MAD, and partly relaxed in r²SCAN (our DFT code) with the channel's inner planes held. The barriers use this stack's line-up, HSE06 edges for the channel, and dielectric-dependent PBE0 edges for the vibrating glass. The channel is two mirrored halves, whose backs are capped with hydrogen and face each other across a gap.", "check_against_measurements": {"summary": "Barriers for holes were compared with 18 photoemission values from three groups, mostly of simple oxides on GaN. A change of insulator within one group's values was 0.63 eV off, against 1.03 eV for predicting no change, but among the metal oxides alone it was hardly better than predicting no change. Barriers for electrons failed the same check (1.6 eV off, no better than no change), and oxynitrides, the interface's own dipole and the other properties are unchecked.", "properties": {"barrier for holes": {"bar": "missed, with an error in a change of 0.63 eV, where 0.5 was allowed and predicting no change gives 1.03", "least_change_taken_as_resolved": "0.65 eV"}}, "failed": {"barrier for electrons": "an error in a change of 1.63 eV, against a bar of 0.50 and 1.60 for predicting no change"}}, "known_limit": "Against 12 measured cases on GaN and SiC, ten of this method's conduction edges were within about 0.8 eV, as often high as low. MgO's was about 3 eV too low, and that of an oxide of Al and Ti 1.5 eV too high. So a change in the barrier for electrons between insulators was no better than predicting none. Where our DFT code holds a lanthanide's 4f shell in the core, it uses pslibrary's PAW files with an added f projector. That projector was set by agreement with VASP, so a repeat in VASP isn't wholly independent.", "caveats": ["The learned potential treated Tb as Y. DFT has Tb with its 4f shell in the core, so the edges leave out any 4f levels.", "By our own rule, a cell is partly crystallised if its cations' strongest Bragg peak is over half a perfect crystal's. Glassy ones have 0.15 to 0.4 of it, and some lie between.", "The hybrid's gaps of these glasses can miss those of real films by about 2 eV either way. Silica's is 9.9 eV against a measured 8.9 (Afanas'ev and Stesmans, 2000), and MgO's barriers on GaN are 2.3 eV for holes and 0.1 for electrons, against a measured 1.2 and 2.8 (Supardan and colleagues, 2019)."], "quench_ps": 13.8, "partly_crystallised": false, "strongest_bragg_peak_of_the_cations": 0.292, "barriers_ev": {"electrons": 1.477, "holes": 0.699}, "r2scan_gap_at_one_k_point_ev": 2.364, "largest_force_left_ev_angstrom": 0.488, "structure_from_learned_potential": {"lattice_angstrom": [[9.567, 5.524, 0.0], [-9.567, 5.524, 0.0], [0.0, 0.0, 48.19]], "sites_fractional": [["Ga", 0.9985, 0.5088, 0.5806], ["Ga", 0.1678, 0.8371, 0.5832], ["Ga", 0.9982, 0.0062, 0.585], ["Ga", 0.1718, 0.338, 0.582], ["Ga", 0.3319, 0.6694, 0.5792], ["Ga", 0.3311, 0.1659, 0.5854], ["Ga", 0.5021, 0.5005, 0.5729], ["Ga", 0.6589, 0.824, 0.5819], ["Ga", 0.5018, 0.9992, 0.5821], ["Ga", 0.6671, 0.3364, 0.5838], ["Ga", 0.837, 0.6734, 0.5827], ["Ga", 0.839, 0.178, 0.5843], ["N", 0.166, 0.6724, 0.5677], ["N", 0.3356, 0.0037, 0.5697], ["N", 0.167, 0.168, 0.5699], ["N", 0.336, 0.5027, 0.5671], ["N", 0.5003, 0.8347, 0.5676], ["N", 0.4975, 0.3302, 0.5692], ["N", 0.67, 0.6666, 0.5671], ["N", 0.8284, 0.0007, 0.571], ["N", 0.6684, 0.1707, 0.5699], ["N", 0.8283, 0.5025, 0.5685], ["N", 0.0026, 0.8414, 0.5697], ["N", 0.0053, 0.3412, 0.5691], ["Ga", 0.1659, 0.6679, 0.5278], ["Ga", 0.3333, 0.0002, 0.5291], ["Ga", 0.1666, 0.1659, 0.5292], ["Ga", 0.3315, 0.4998, 0.5267], ["Ga", 0.5006, 0.8343, 0.5277], ["Ga", 0.4995, 0.3296, 0.5278], ["Ga", 0.6697, 0.669, 0.5268], ["Ga", 0.8335, 0.0008, 0.5296], ["Ga", 0.6675, 0.1671, 0.5291], ["Ga", 0.8321, 0.5002, 0.5284], ["Ga", 0.001, 0.8352, 0.5291], ["Ga", 0.0002, 0.3339, 0.5286], ["N", 0.0, 0.5, 0.515], ["N", 0.1667, 0.8333, 0.515], ["N", 0.0, 0.0, 0.515], ["N", 0.1667, 0.3333, 0.515], ["N", 0.3333, 0.6667, 0.515], ["N", 0.3333, 0.1667, 0.515], ["N", 0.5, 0.5, 0.515], ["N", 0.6667, 0.8333, 0.515], ["N", 0.5, 0.0, 0.515], ["N", 0.6667, 0.3333, 0.515], ["N", 0.8333, 0.6667, 0.515], ["N", 0.8333, 0.1667, 0.515], ["Ga", 0.0, 0.5, 0.4744], ["Ga", 0.1667, 0.8333, 0.4744], ["Ga", 0.0, 0.0, 0.4744], ["Ga", 0.1667, 0.3333, 0.4744], ["Ga", 0.3333, 0.6667, 0.4744], ["Ga", 0.3333, 0.1667, 0.4744], ["Ga", 0.5, 0.5, 0.4744], ["Ga", 0.6667, 0.8333, 0.4744], ["Ga", 0.5, 0.0, 0.4744], ["Ga", 0.6667, 0.3333, 0.4744], ["Ga", 0.8333, 0.6667, 0.4744], ["Ga", 0.8333, 0.1667, 0.4744], ["N", 0.1667, 0.6667, 0.4612], ["N", 0.3333, 1.0, 0.4612], ["N", 0.1667, 0.1667, 0.4612], ["N", 0.3333, 0.5, 0.4612], ["N", 0.5, 0.8333, 0.4612], ["N", 0.5, 0.3333, 0.4612], ["N", 0.6667, 0.6667, 0.4612], ["N", 0.8333, 1.0, 0.4612], ["N", 0.6667, 0.1667, 0.4612], ["N", 0.8333, 0.5, 0.4612], ["N", 0.0, 0.8333, 0.4612], ["N", 1.0, 0.3333, 0.4612], ["Ga", 0.1667, 0.6667, 0.4205], ["Ga", 0.3333, 1.0, 0.4205], ["Ga", 0.1667, 0.1667, 0.4205], ["Ga", 0.3333, 0.5, 0.4205], ["Ga", 0.5, 0.8333, 0.4205], ["Ga", 0.5, 0.3333, 0.4205], ["Ga", 0.6667, 0.6667, 0.4205], ["Ga", 0.8333, 1.0, 0.4205], ["Ga", 0.6667, 0.1667, 0.4205], ["Ga", 0.8333, 0.5, 0.4205], ["Ga", 0.0, 0.8333, 0.4205], ["Ga", 1.0, 0.3333, 0.4205], ["N", 0.0, 0.5, 0.4073], ["N", 0.1667, 0.8333, 0.4073], ["N", 0.0, 0.0, 0.4073], ["N", 0.1667, 0.3333, 0.4073], ["N", 0.3333, 0.6667, 0.4073], ["N", 0.3333, 0.1667, 0.4073], ["N", 0.5, 0.5, 0.4073], ["N", 0.6667, 0.8333, 0.4073], ["N", 0.5, 0.0, 0.4073], ["N", 0.6667, 0.3333, 0.4073], ["N", 0.8333, 0.6667, 0.4073], ["N", 0.8333, 0.1667, 0.4073], ["Ga", 0.0, 0.5, 0.3666], ["Ga", 0.1667, 0.8333, 0.3666], ["Ga", 0.0, 0.0, 0.3666], ["Ga", 0.1667, 0.3333, 0.3666], ["Ga", 0.3333, 0.6667, 0.3666], ["Ga", 0.3333, 0.1667, 0.3666], ["Ga", 0.5, 0.5, 0.3666], ["Ga", 0.6667, 0.8333, 0.3666], ["Ga", 0.5, 0.0, 0.3666], ["Ga", 0.6667, 0.3333, 0.3666], ["Ga", 0.8333, 0.6667, 0.3666], ["Ga", 0.8333, 0.1667, 0.3666], ["N", 0.1667, 0.6667, 0.3534], ["N", 0.3333, 1.0, 0.3534], ["N", 0.1667, 0.1667, 0.3534], ["N", 0.3333, 0.5, 0.3534], ["N", 0.5, 0.8333, 0.3534], ["N", 0.5, 0.3333, 0.3534], ["N", 0.6667, 0.6667, 0.3534], ["N", 0.8333, 1.0, 0.3534], ["N", 0.6667, 0.1667, 0.3534], ["N", 0.8333, 0.5, 0.3534], ["N", 0.0, 0.8333, 0.3534], ["N", 1.0, 0.3333, 0.3534], ["H", 0.3333, 1.0, 0.3322], ["H", 0.1667, 0.1667, 0.3322], ["H", 0.3333, 0.5, 0.3322], ["H", 0.5, 0.8333, 0.3322], ["H", 0.6667, 0.6667, 0.3322], ["H", 0.6667, 0.1667, 0.3322], ["H", 0.8333, 0.5, 0.3322], ["H", 0.0, 0.8333, 0.3322], ["H", 1.0, 0.3333, 0.3322], ["Ga", 0.0025, 0.499, 0.9998], ["Ga", 0.1746, 0.8342, 0.9994], ["Ga", 0.0021, 0.9963, 0.9989], ["Ga", 0.1696, 0.3333, 0.0006], ["Ga", 0.3369, 0.666, 0.0075], ["Ga", 0.3339, 0.1626, 0.9979], ["Ga", 0.501, 0.4973, 0.0002], ["Ga", 0.6727, 0.8359, 0.9971], ["Ga", 0.5043, 0.0023, 0.9978], ["Ga", 0.6639, 0.3287, 0.0102], ["Ga", 0.8303, 0.6597, 0.9984], ["Ga", 0.8389, 0.1722, 0.9976], ["N", 0.1685, 0.6651, 0.0137], ["N", 0.3382, 0.0011, 0.0133], ["N", 0.1688, 0.1644, 0.0126], ["N", 0.3376, 0.4999, 0.0148], ["N", 0.5048, 0.8351, 0.0124], ["N", 0.4966, 0.3289, 0.0144], ["N", 0.6682, 0.6669, 0.0125], ["N", 0.8364, 0.0031, 0.0121], ["N", 0.6708, 0.1643, 0.0141], ["N", 0.8338, 0.4972, 0.014], ["N", 0.0005, 0.8264, 0.0122], ["N", 0.0033, 0.3346, 0.0136], ["Ga", 0.1655, 0.6669, 0.0546], ["Ga", 0.3342, 0.0007, 0.0533], ["Ga", 0.1666, 0.1656, 0.0532], ["Ga", 0.3335, 0.4984, 0.0551], ["Ga", 0.5032, 0.8358, 0.0539], ["Ga", 0.4965, 0.3323, 0.0551], ["Ga", 0.6675, 0.6676, 0.0531], ["Ga", 0.8342, 0.0006, 0.0528], ["Ga", 0.6676, 0.1634, 0.0548], ["Ga", 0.8358, 0.5026, 0.055], ["Ga", 0.0001, 0.8329, 0.053], ["Ga", 0.9999, 0.3328, 0.0536], ["N", 0.0, 0.5, 0.0672], ["N", 0.1667, 0.8333, 0.0672], ["N", 0.0, 0.0, 0.0672], ["N", 0.1667, 0.3333, 0.0672], ["N", 0.3333, 0.6667, 0.0672], ["N", 0.3333, 0.1667, 0.0672], ["N", 0.5, 0.5, 0.0672], ["N", 0.6667, 0.8333, 0.0672], ["N", 0.5, 0.0, 0.0672], ["N", 0.6667, 0.3333, 0.0672], ["N", 0.8333, 0.6667, 0.0672], ["N", 0.8333, 0.1667, 0.0672], ["Ga", 0.0, 0.5, 0.1078], ["Ga", 0.1667, 0.8333, 0.1078], ["Ga", 0.0, 0.0, 0.1078], ["Ga", 0.1667, 0.3333, 0.1078], ["Ga", 0.3333, 0.6667, 0.1078], ["Ga", 0.3333, 0.1667, 0.1078], ["Ga", 0.5, 0.5, 0.1078], ["Ga", 0.6667, 0.8333, 0.1078], ["Ga", 0.5, 0.0, 0.1078], ["Ga", 0.6667, 0.3333, 0.1078], ["Ga", 0.8333, 0.6667, 0.1078], ["Ga", 0.8333, 0.1667, 0.1078], ["N", 0.1667, 0.6667, 0.1211], ["N", 0.3333, 1.0, 0.1211], ["N", 0.1667, 0.1667, 0.1211], ["N", 0.3333, 0.5, 0.1211], ["N", 0.5, 0.8333, 0.1211], ["N", 0.5, 0.3333, 0.1211], ["N", 0.6667, 0.6667, 0.1211], ["N", 0.8333, 1.0, 0.1211], ["N", 0.6667, 0.1667, 0.1211], ["N", 0.8333, 0.5, 0.1211], ["N", 0.0, 0.8333, 0.1211], ["N", 1.0, 0.3333, 0.1211], ["Ga", 0.1667, 0.6667, 0.1617], ["Ga", 0.3333, 1.0, 0.1617], ["Ga", 0.1667, 0.1667, 0.1617], ["Ga", 0.3333, 0.5, 0.1617], ["Ga", 0.5, 0.8333, 0.1617], ["Ga", 0.5, 0.3333, 0.1617], ["Ga", 0.6667, 0.6667, 0.1617], ["Ga", 0.8333, 1.0, 0.1617], ["Ga", 0.6667, 0.1667, 0.1617], ["Ga", 0.8333, 0.5, 0.1617], ["Ga", 0.0, 0.8333, 0.1617], ["Ga", 1.0, 0.3333, 0.1617], ["N", 0.0, 0.5, 0.175], ["N", 0.1667, 0.8333, 0.175], ["N", 0.0, 0.0, 0.175], ["N", 0.1667, 0.3333, 0.175], ["N", 0.3333, 0.6667, 0.175], ["N", 0.3333, 0.1667, 0.175], ["N", 0.5, 0.5, 0.175], ["N", 0.6667, 0.8333, 0.175], ["N", 0.5, 0.0, 0.175], ["N", 0.6667, 0.3333, 0.175], ["N", 0.8333, 0.6667, 0.175], ["N", 0.8333, 0.1667, 0.175], ["Ga", 0.0, 0.5, 0.2156], ["Ga", 0.1667, 0.8333, 0.2156], ["Ga", 0.0, 0.0, 0.2156], ["Ga", 0.1667, 0.3333, 0.2156], ["Ga", 0.3333, 0.6667, 0.2156], ["Ga", 0.3333, 0.1667, 0.2156], ["Ga", 0.5, 0.5, 0.2156], ["Ga", 0.6667, 0.8333, 0.2156], ["Ga", 0.5, 0.0, 0.2156], ["Ga", 0.6667, 0.3333, 0.2156], ["Ga", 0.8333, 0.6667, 0.2156], ["Ga", 0.8333, 0.1667, 0.2156], ["N", 0.1667, 0.6667, 0.2289], ["N", 0.3333, 1.0, 0.2289], ["N", 0.1667, 0.1667, 0.2289], ["N", 0.3333, 0.5, 0.2289], ["N", 0.5, 0.8333, 0.2289], ["N", 0.5, 0.3333, 0.2289], ["N", 0.6667, 0.6667, 0.2289], ["N", 0.8333, 1.0, 0.2289], ["N", 0.6667, 0.1667, 0.2289], ["N", 0.8333, 0.5, 0.2289], ["N", 0.0, 0.8333, 0.2289], ["N", 1.0, 0.3333, 0.2289], ["H", 0.3333, 1.0, 0.25], ["H", 0.1667, 0.1667, 0.25], ["H", 0.3333, 0.5, 0.25], ["H", 0.5, 0.8333, 0.25], ["H", 0.6667, 0.6667, 0.25], ["H", 0.6667, 0.1667, 0.25], ["H", 0.8333, 0.5, 0.25], ["H", 0.0, 0.8333, 0.25], ["H", 1.0, 0.3333, 0.25], ["O", 0.5034, 0.4369, 0.7741], ["O", 0.9124, 0.436, 0.6751], ["Tb", 0.44, 0.5992, 0.6437], ["O", 0.4157, 0.829, 0.8646], ["Tb", 0.3463, 0.0085, 0.777], ["O", 0.9512, 0.6597, 0.8558], ["O", 0.9954, 0.974, 0.9611], ["O", 0.3709, 0.9662, 0.6766], ["O", 0.3821, 0.1733, 0.7401], ["O", 0.5157, 0.7083, 0.786], ["O", 0.0799, 0.2059, 0.9189], ["Tb", 0.967, 0.0014, 0.7173], ["O", 0.3175, 0.8161, 0.7977], ["O", 0.6719, 0.0051, 0.8296], ["Tb", 0.536, 0.5515, 0.8166], ["Tb", 0.2762, 0.2779, 0.7623], ["O", 0.6247, 0.7697, 0.6184], ["Tb", 0.7455, 0.2161, 0.8131], ["O", 0.8003, 0.998, 0.6925], ["Tb", 0.9499, 0.6293, 0.7161], ["O", 0.3677, 0.4118, 0.6711], ["O", 0.6347, 0.4277, 0.9147], ["La", 0.5468, 0.9081, 0.7069], ["O", 0.6392, 0.4504, 0.8376], ["O", 0.0593, 0.8542, 0.7275], ["O", 0.3394, 0.1696, 0.6238], ["Tb", 0.8232, 0.5175, 0.6451], ["O", 0.9783, 0.4566, 0.8241], ["O", 0.237, 0.587, 0.6676], ["Tb", 0.1138, 0.1745, 0.877], ["O", 0.1, 0.5495, 0.7345], ["La", 0.8147, 0.8137, 0.8664], ["Tb", 0.5541, 0.307, 0.8776], ["Tb", 0.8417, 0.5619, 0.8161], ["O", 0.2075, 0.4421, 0.7747], ["O", 0.8152, 0.6215, 0.9605], ["Tb", 0.9729, 0.3511, 0.7589], ["Tb", 0.2652, 0.9936, 0.7113], ["O", 0.1695, 0.9019, 0.9069], ["Tb", 0.9507, 0.4517, 0.8694], ["O", 0.8609, 0.2035, 0.6219], ["Tb", 0.7713, 0.3925, 0.9437], ["O", 0.1982, 0.3689, 0.9641], ["O", 0.8464, 0.793, 0.9114], ["Tb", 0.6325, 0.0374, 0.8745], ["O", 0.1967, 0.838, 0.962], ["O", 0.4594, 0.6748, 0.7285], ["O", 0.9975, 0.0226, 0.6237], ["La", 0.1019, 0.4394, 0.9309], ["O", 0.9839, 0.5293, 0.618], ["O", 0.8476, 0.201, 0.96], ["O", 0.7718, 0.7073, 0.8014], ["Tb", 0.6326, 0.334, 0.7549], ["Tb", 0.3183, 0.6787, 0.762], ["La", 0.6258, 0.6394, 0.9323], ["O", 0.7819, 0.2609, 0.7331], ["O", 0.0838, 0.2244, 0.7342], ["Tb", 0.0072, 0.8066, 0.94], ["O", 0.6848, 0.8404, 0.9594], ["O", 0.7868, 0.9981, 0.8928], ["O", 0.3431, 0.1648, 0.9597], ["Tb", 0.8625, 0.036, 0.9362], ["O", 0.0624, 0.2814, 0.6752], ["O", 0.4944, 0.4711, 0.9634], ["Tb", 0.0192, 0.8611, 0.6458], ["O", 0.8209, 0.8964, 0.7519], ["Tb", 0.1999, 0.2141, 0.6509], ["O", 0.2044, 0.3618, 0.6195], ["Tb", 0.851, 0.2349, 0.6931], ["O", 0.1271, 0.0322, 0.6805], ["O", 0.8444, 0.6941, 0.6203], ["O", 0.5524, 0.1564, 0.788], ["Tb", 0.3219, 0.3191, 0.9341], ["La", 0.2421, 0.4622, 0.7041], ["Tb", 0.6509, 0.6756, 0.7551], ["O", 0.6562, 0.1184, 0.6722], ["O", 0.9885, 0.5068, 0.9624], ["La", 0.7356, 0.9815, 0.643], ["O", 0.5116, 0.7963, 0.6663], ["La", 0.1923, 0.8187, 0.8678], ["O", 0.3652, 0.8935, 0.7393], ["Tb", 0.3491, 0.5998, 0.8746], ["O", 0.8851, 0.3814, 0.9114], ["O", 0.5274, 0.0288, 0.9612], ["Tb", 0.4857, 0.8107, 0.8221], ["Tb", 0.3162, 0.7979, 0.6461], ["O", 0.0024, 0.0032, 0.8447], ["O", 0.3377, 0.544, 0.8303], ["O", 0.1029, 0.3559, 0.8643], ["Tb", 0.0611, 0.4177, 0.6414], ["O", 0.8131, 0.405, 0.7823], ["O", 0.5814, 0.6998, 0.8542], ["Tb", 0.5115, 0.1468, 0.6454], ["O", 0.4977, 0.1004, 0.8965], ["O", 0.1746, 0.8425, 0.6217], ["La", 0.9347, 0.9842, 0.796], ["O", 0.5041, 0.983, 0.6206], ["O", 0.3173, 0.6502, 0.6164], ["Tb", 0.1246, 0.3906, 0.8189], ["O", 0.9182, 0.6946, 0.6757], ["O", 0.9376, 0.2055, 0.7958], ["O", 0.334, 0.2591, 0.8864], ["O", 0.1588, 0.6132, 0.8875], ["O", 0.3747, 0.5289, 0.9145], ["O", 0.6522, 0.3399, 0.6221], ["Tb", 0.3667, 0.0117, 0.9351], ["O", 0.1814, 0.0884, 0.7861], ["O", 0.7277, 0.2584, 0.8576], ["O", 0.7468, 0.5527, 0.7357]]}, "structure_after_r2scan": {"lattice_angstrom": [[9.567, 5.524, 0.0], [-9.567, 5.524, 0.0], [0.0, 0.0, 48.19]], "sites_fractional": [["Ga", 0.998, 0.508, 0.5808], ["Ga", 0.1669, 0.8361, 0.583], ["Ga", 0.9969, 0.0051, 0.5851], ["Ga", 0.1725, 0.3374, 0.5823], ["Ga", 0.3313, 0.6686, 0.5791], ["Ga", 0.3298, 0.164, 0.5853], ["Ga", 0.5019, 0.5003, 0.5735], ["Ga", 0.6579, 0.8224, 0.5821], ["Ga", 0.5006, 0.9977, 0.5822], ["Ga", 0.6653, 0.3348, 0.5838], ["Ga", 0.8361, 0.6721, 0.5828], ["Ga", 0.8373, 0.1753, 0.5842], ["N", 0.1651, 0.6713, 0.5676], ["N", 0.3351, 0.0025, 0.5696], ["N", 0.1661, 0.167, 0.57], ["N", 0.3356, 0.502, 0.5671], ["N", 0.4998, 0.8339, 0.5676], ["N", 0.4962, 0.3294, 0.5693], ["N", 0.6698, 0.666, 0.5671], ["N", 0.8274, 0.9992, 0.5709], ["N", 0.6674, 0.1694, 0.5699], ["N", 0.8276, 0.5013, 0.5686], ["N", 0.0017, 0.8404, 0.5697], ["N", 0.0049, 0.34, 0.5695], ["Ga", 0.1657, 0.6678, 0.5279], ["Ga", 0.3334, 0.0001, 0.5291], ["Ga", 0.1665, 0.1658, 0.5293], ["Ga", 0.3315, 0.4998, 0.5268], ["Ga", 0.5006, 0.8344, 0.5278], ["Ga", 0.4993, 0.3296, 0.5281], ["Ga", 0.6696, 0.6689, 0.527], ["Ga", 0.8332, 0.0005, 0.5297], ["Ga", 0.6672, 0.1669, 0.5292], ["Ga", 0.832, 0.5002, 0.5285], ["Ga", 0.0009, 0.8351, 0.5292], ["Ga", 0.0003, 0.334, 0.5289], ["N", 0.0, 0.5, 0.515], ["N", 0.1667, 0.8333, 0.515], ["N", 0.0, 0.0, 0.515], ["N", 0.1667, 0.3333, 0.515], ["N", 0.3333, 0.6667, 0.515], ["N", 0.3333, 0.1667, 0.515], ["N", 0.5, 0.5, 0.515], ["N", 0.6667, 0.8333, 0.515], ["N", 0.5, 0.0, 0.515], ["N", 0.6667, 0.3333, 0.515], ["N", 0.8333, 0.6667, 0.515], ["N", 0.8333, 0.1667, 0.515], ["Ga", 0.0, 0.5, 0.4744], ["Ga", 0.1667, 0.8333, 0.4744], ["Ga", 0.0, 0.0, 0.4744], ["Ga", 0.1667, 0.3333, 0.4744], ["Ga", 0.3333, 0.6667, 0.4744], ["Ga", 0.3333, 0.1667, 0.4744], ["Ga", 0.5, 0.5, 0.4744], ["Ga", 0.6667, 0.8333, 0.4744], ["Ga", 0.5, 0.0, 0.4744], ["Ga", 0.6667, 0.3333, 0.4744], ["Ga", 0.8333, 0.6667, 0.4744], ["Ga", 0.8333, 0.1667, 0.4744], ["N", 0.1667, 0.6667, 0.4612], ["N", 0.3333, 1.0, 0.4612], ["N", 0.1667, 0.1667, 0.4612], ["N", 0.3333, 0.5, 0.4612], ["N", 0.5, 0.8333, 0.4612], ["N", 0.5, 0.3333, 0.4612], ["N", 0.6667, 0.6667, 0.4612], ["N", 0.8333, 1.0, 0.4612], ["N", 0.6667, 0.1667, 0.4612], ["N", 0.8333, 0.5, 0.4612], ["N", 0.0, 0.8333, 0.4612], ["N", 1.0, 0.3333, 0.4612], ["Ga", 0.1667, 0.6667, 0.4205], ["Ga", 0.3333, 1.0, 0.4205], ["Ga", 0.1667, 0.1667, 0.4205], ["Ga", 0.3333, 0.5, 0.4205], ["Ga", 0.5, 0.8333, 0.4205], ["Ga", 0.5, 0.3333, 0.4205], ["Ga", 0.6667, 0.6667, 0.4205], ["Ga", 0.8333, 1.0, 0.4205], ["Ga", 0.6667, 0.1667, 0.4205], ["Ga", 0.8333, 0.5, 0.4205], ["Ga", 0.0, 0.8333, 0.4205], ["Ga", 1.0, 0.3333, 0.4205], ["N", 0.0, 0.5, 0.4073], ["N", 0.1667, 0.8333, 0.4073], ["N", 0.0, 0.0, 0.4073], ["N", 0.1667, 0.3333, 0.4073], ["N", 0.3333, 0.6667, 0.4073], ["N", 0.3333, 0.1667, 0.4073], ["N", 0.5, 0.5, 0.4073], ["N", 0.6667, 0.8333, 0.4073], ["N", 0.5, 0.0, 0.4073], ["N", 0.6667, 0.3333, 0.4073], ["N", 0.8333, 0.6667, 0.4073], ["N", 0.8333, 0.1667, 0.4073], ["Ga", 0.0, 0.5, 0.3666], ["Ga", 0.1667, 0.8333, 0.3666], ["Ga", 0.0, 0.0, 0.3666], ["Ga", 0.1667, 0.3333, 0.3666], ["Ga", 0.3333, 0.6667, 0.3666], ["Ga", 0.3333, 0.1667, 0.3666], ["Ga", 0.5, 0.5, 0.3666], ["Ga", 0.6667, 0.8333, 0.3666], ["Ga", 0.5, 0.0, 0.3666], ["Ga", 0.6667, 0.3333, 0.3666], ["Ga", 0.8333, 0.6667, 0.3666], ["Ga", 0.8333, 0.1667, 0.3666], ["N", 0.1667, 0.6667, 0.3534], ["N", 0.3333, 1.0, 0.3534], ["N", 0.1667, 0.1667, 0.3534], ["N", 0.3333, 0.5, 0.3534], ["N", 0.5, 0.8333, 0.3534], ["N", 0.5, 0.3333, 0.3534], ["N", 0.6667, 0.6667, 0.3534], ["N", 0.8333, 1.0, 0.3534], ["N", 0.6667, 0.1667, 0.3534], ["N", 0.8333, 0.5, 0.3534], ["N", 0.0, 0.8333, 0.3534], ["N", 1.0, 0.3333, 0.3534], ["H", 0.3333, 1.0, 0.3322], ["H", 0.1667, 0.1667, 0.3322], ["H", 0.3333, 0.5, 0.3322], ["H", 0.5, 0.8333, 0.3322], ["H", 0.6667, 0.6667, 0.3322], ["H", 0.6667, 0.1667, 0.3322], ["H", 0.8333, 0.5, 0.3322], ["H", 0.0, 0.8333, 0.3322], ["H", 1.0, 0.3333, 0.3322], ["Ga", 0.9886, 0.4913, 0.9978], ["Ga", 0.1728, 0.8332, 0.9994], ["Ga", 0.0015, 0.9959, 0.999], ["Ga", 0.1679, 0.3365, 0.0002], ["Ga", 0.3329, 0.6655, 0.006], ["Ga", 0.3315, 0.1638, 0.9978], ["Ga", 0.499, 0.4969, 0.0008], ["Ga", 0.6682, 0.8336, 0.9969], ["Ga", 0.506, 0.0115, 0.9978], ["Ga", 0.6652, 0.3317, 0.009], ["Ga", 0.8289, 0.664, 0.0], ["Ga", 0.8377, 0.1674, 0.9977], ["N", 0.1611, 0.6591, 0.0124], ["N", 0.3363, 0.0015, 0.0131], ["N", 0.1672, 0.167, 0.0124], ["N", 0.3359, 0.5013, 0.0149], ["N", 0.5007, 0.8381, 0.0113], ["N", 0.4958, 0.3277, 0.0143], ["N", 0.6639, 0.6673, 0.0133], ["N", 0.8341, 0.999, 0.0122], ["N", 0.6733, 0.1677, 0.0144], ["N", 0.832, 0.5003, 0.0147], ["N", 0.0024, 0.8292, 0.013], ["N", 0.9995, 0.3332, 0.0132], ["Ga", 0.164, 0.6656, 0.0537], ["Ga", 0.3339, 0.0008, 0.0532], ["Ga", 0.1664, 0.1661, 0.053], ["Ga", 0.3333, 0.4989, 0.0549], ["Ga", 0.5025, 0.836, 0.0533], ["Ga", 0.4968, 0.332, 0.0548], ["Ga", 0.6667, 0.6677, 0.0534], ["Ga", 0.8339, 1.0, 0.0527], ["Ga", 0.6681, 0.1645, 0.0546], ["Ga", 0.8356, 0.5026, 0.0549], ["Ga", 0.0005, 0.8333, 0.0532], ["Ga", 0.9994, 0.333, 0.0532], ["N", 0.0, 0.5, 0.0672], ["N", 0.1667, 0.8333, 0.0672], ["N", 0.0, 0.0, 0.0672], ["N", 0.1667, 0.3333, 0.0672], ["N", 0.3333, 0.6667, 0.0672], ["N", 0.3333, 0.1667, 0.0672], ["N", 0.5, 0.5, 0.0672], ["N", 0.6667, 0.8333, 0.0672], ["N", 0.5, 0.0, 0.0672], ["N", 0.6667, 0.3333, 0.0672], ["N", 0.8333, 0.6667, 0.0672], ["N", 0.8333, 0.1667, 0.0672], ["Ga", 0.0, 0.5, 0.1078], ["Ga", 0.1667, 0.8333, 0.1078], ["Ga", 0.0, 0.0, 0.1078], ["Ga", 0.1667, 0.3333, 0.1078], ["Ga", 0.3333, 0.6667, 0.1078], ["Ga", 0.3333, 0.1667, 0.1078], ["Ga", 0.5, 0.5, 0.1078], ["Ga", 0.6667, 0.8333, 0.1078], ["Ga", 0.5, 0.0, 0.1078], ["Ga", 0.6667, 0.3333, 0.1078], ["Ga", 0.8333, 0.6667, 0.1078], ["Ga", 0.8333, 0.1667, 0.1078], ["N", 0.1667, 0.6667, 0.1211], ["N", 0.3333, 1.0, 0.1211], ["N", 0.1667, 0.1667, 0.1211], ["N", 0.3333, 0.5, 0.1211], ["N", 0.5, 0.8333, 0.1211], ["N", 0.5, 0.3333, 0.1211], ["N", 0.6667, 0.6667, 0.1211], ["N", 0.8333, 1.0, 0.1211], ["N", 0.6667, 0.1667, 0.1211], ["N", 0.8333, 0.5, 0.1211], ["N", 0.0, 0.8333, 0.1211], ["N", 1.0, 0.3333, 0.1211], ["Ga", 0.1667, 0.6667, 0.1617], ["Ga", 0.3333, 1.0, 0.1617], ["Ga", 0.1667, 0.1667, 0.1617], ["Ga", 0.3333, 0.5, 0.1617], ["Ga", 0.5, 0.8333, 0.1617], ["Ga", 0.5, 0.3333, 0.1617], ["Ga", 0.6667, 0.6667, 0.1617], ["Ga", 0.8333, 1.0, 0.1617], ["Ga", 0.6667, 0.1667, 0.1617], ["Ga", 0.8333, 0.5, 0.1617], ["Ga", 0.0, 0.8333, 0.1617], ["Ga", 1.0, 0.3333, 0.1617], ["N", 0.0, 0.5, 0.175], ["N", 0.1667, 0.8333, 0.175], ["N", 0.0, 0.0, 0.175], ["N", 0.1667, 0.3333, 0.175], ["N", 0.3333, 0.6667, 0.175], ["N", 0.3333, 0.1667, 0.175], ["N", 0.5, 0.5, 0.175], ["N", 0.6667, 0.8333, 0.175], ["N", 0.5, 0.0, 0.175], ["N", 0.6667, 0.3333, 0.175], ["N", 0.8333, 0.6667, 0.175], ["N", 0.8333, 0.1667, 0.175], ["Ga", 0.0, 0.5, 0.2156], ["Ga", 0.1667, 0.8333, 0.2156], ["Ga", 0.0, 0.0, 0.2156], ["Ga", 0.1667, 0.3333, 0.2156], ["Ga", 0.3333, 0.6667, 0.2156], ["Ga", 0.3333, 0.1667, 0.2156], ["Ga", 0.5, 0.5, 0.2156], ["Ga", 0.6667, 0.8333, 0.2156], ["Ga", 0.5, 0.0, 0.2156], ["Ga", 0.6667, 0.3333, 0.2156], ["Ga", 0.8333, 0.6667, 0.2156], ["Ga", 0.8333, 0.1667, 0.2156], ["N", 0.1667, 0.6667, 0.2289], ["N", 0.3333, 1.0, 0.2289], ["N", 0.1667, 0.1667, 0.2289], ["N", 0.3333, 0.5, 0.2289], ["N", 0.5, 0.8333, 0.2289], ["N", 0.5, 0.3333, 0.2289], ["N", 0.6667, 0.6667, 0.2289], ["N", 0.8333, 1.0, 0.2289], ["N", 0.6667, 0.1667, 0.2289], ["N", 0.8333, 0.5, 0.2289], ["N", 0.0, 0.8333, 0.2289], ["N", 1.0, 0.3333, 0.2289], ["H", 0.3333, 1.0, 0.25], ["H", 0.1667, 0.1667, 0.25], ["H", 0.3333, 0.5, 0.25], ["H", 0.5, 0.8333, 0.25], ["H", 0.6667, 0.6667, 0.25], ["H", 0.6667, 0.1667, 0.25], ["H", 0.8333, 0.5, 0.25], ["H", 0.0, 0.8333, 0.25], ["H", 1.0, 0.3333, 0.25], ["O", 0.4906, 0.4333, 0.7747], ["O", 0.908, 0.4261, 0.6745], ["Tb", 0.434, 0.5925, 0.6437], ["O", 0.4006, 0.8338, 0.8671], ["Tb", 0.3308, 0.0039, 0.7774], ["O", 0.9305, 0.6442, 0.8569], ["O", 0.9948, 0.9661, 0.9617], ["O", 0.3662, 0.9613, 0.6771], ["O", 0.369, 0.1699, 0.7402], ["O", 0.5021, 0.7079, 0.7876], ["O", 0.0728, 0.1957, 0.921], ["Tb", 0.9596, 0.9977, 0.7179], ["O", 0.3026, 0.8141, 0.799], ["O", 0.6676, 0.006, 0.8317], ["Tb", 0.5143, 0.5485, 0.8173], ["Tb", 0.2632, 0.275, 0.7626], ["O", 0.6204, 0.7647, 0.6183], ["Tb", 0.7323, 0.2089, 0.8121], ["O", 0.7914, 0.9883, 0.6927], ["Tb", 0.9405, 0.6253, 0.7175], ["O", 0.3641, 0.4076, 0.6723], ["O", 0.6323, 0.4143, 0.9156], ["La", 0.5381, 0.9, 0.7076], ["O", 0.6192, 0.4533, 0.8399], ["O", 0.0514, 0.8489, 0.729], ["O", 0.334, 0.1618, 0.6236], ["Tb", 0.82, 0.5128, 0.6452], ["O", 0.9609, 0.4434, 0.8248], ["O", 0.2313, 0.5792, 0.667], ["Tb", 0.0856, 0.15, 0.8782], ["O", 0.0916, 0.5469, 0.7349], ["La", 0.7988, 0.8011, 0.866], ["Tb", 0.5376, 0.3031, 0.8784], ["Tb", 0.8173, 0.5497, 0.8172], ["O", 0.1965, 0.4383, 0.7762], ["O", 0.8119, 0.6414, 0.9629], ["Tb", 0.9631, 0.3493, 0.7597], ["Tb", 0.2575, 0.9877, 0.7118], ["O", 0.1629, 0.9027, 0.9062], ["Tb", 0.9296, 0.4356, 0.8699], ["O", 0.8561, 0.1975, 0.6219], ["Tb", 0.7113, 0.2898, 0.9403], ["O", 0.1911, 0.3815, 0.964], ["O", 0.8416, 0.7995, 0.9127], ["Tb", 0.6523, 0.0581, 0.8766], ["O", 0.1978, 0.8317, 0.9619], ["O", 0.4485, 0.67, 0.7297], ["O", 0.9942, 0.0204, 0.6236], ["La", 0.0611, 0.404, 0.9305], ["O", 0.9817, 0.5265, 0.6181], ["O", 0.8387, 0.174, 0.9598], ["O", 0.7552, 0.7013, 0.8022], ["Tb", 0.6195, 0.3295, 0.7543], ["Tb", 0.3067, 0.6753, 0.7637], ["La", 0.6254, 0.622, 0.9337], ["O", 0.7712, 0.2616, 0.7334], ["O", 0.0668, 0.2222, 0.7347], ["Tb", 0.9997, 0.7949, 0.9402], ["O", 0.6697, 0.8323, 0.9592], ["O", 0.8135, 0.0091, 0.8893], ["O", 0.3241, 0.1569, 0.9597], ["Tb", 0.8564, 0.011, 0.9352], ["O", 0.0571, 0.2727, 0.6754], ["O", 0.4807, 0.4608, 0.9645], ["Tb", 0.0167, 0.8585, 0.6458], ["O", 0.8115, 0.8909, 0.7525], ["Tb", 0.1988, 0.2105, 0.6518], ["O", 0.2079, 0.3612, 0.6197], ["Tb", 0.8465, 0.229, 0.6944], ["O", 0.1195, 0.026, 0.6813], ["O", 0.8421, 0.6909, 0.6204], ["O", 0.5398, 0.1502, 0.7876], ["Tb", 0.3078, 0.3151, 0.9338], ["La", 0.2344, 0.4608, 0.7044], ["Tb", 0.6372, 0.6704, 0.7561], ["O", 0.6526, 0.1128, 0.6727], ["O", 0.9335, 0.4609, 0.9611], ["La", 0.7289, 0.9753, 0.6437], ["O", 0.504, 0.79, 0.6665], ["La", 0.1679, 0.8029, 0.8676], ["O", 0.3569, 0.8895, 0.7399], ["Tb", 0.3419, 0.6058, 0.8766], ["O", 0.842, 0.299, 0.9075], ["O", 0.5387, 0.0824, 0.9625], ["Tb", 0.4756, 0.8162, 0.8243], ["Tb", 0.3076, 0.7903, 0.6465], ["O", 0.9916, 0.9801, 0.8442], ["O", 0.3181, 0.5396, 0.8328], ["O", 0.0736, 0.3315, 0.8653], ["Tb", 0.052, 0.4055, 0.6411], ["O", 0.7996, 0.402, 0.7825], ["O", 0.5668, 0.7062, 0.8538], ["Tb", 0.5072, 0.1411, 0.6459], ["O", 0.5265, 0.121, 0.9033], ["O", 0.1706, 0.8393, 0.6213], ["La", 0.9219, 0.9757, 0.7965], ["O", 0.5011, 0.9792, 0.6207], ["O", 0.3151, 0.6487, 0.616], ["Tb", 0.1085, 0.3776, 0.8205], ["O", 0.9184, 0.6901, 0.6762], ["O", 0.9242, 0.1964, 0.7957], ["O", 0.3145, 0.2346, 0.8883], ["O", 0.1345, 0.596, 0.8896], ["O", 0.3875, 0.5252, 0.913], ["O", 0.6467, 0.3362, 0.622], ["Tb", 0.3534, 0.0111, 0.9345], ["O", 0.1718, 0.0875, 0.7867], ["O", 0.7057, 0.2576, 0.8554], ["O", 0.7336, 0.5494, 0.7358]]}, "definitions": "The barrier for holes is the channel's valence edge less the insulator's, and that for electrons is the insulator's conduction edge less the channel's. By our own rule, the glass's valence edge passes over one filled level for every 20 anions, which in oxides usually puts it 0.2 to 0.7 eV under the highest, and with nitrogen can put it further. Its conduction edge passes over up to as many empty levels that are spread over fewer than ten atoms.", "run_times": ["r²SCAN and HSE06 on the channel's crystal in our DFT code (4 atoms): 11 s on 16 vCPUs (Intel Xeon).", "melt, quench and vibrations of the glass with PET-MAD, 6 runs (100 atoms): 1,936 to 3,171 s each on 4 vCPUs (AMD EPYC).", "r²SCAN relaxation of the glass in our DFT code, 6 runs (100 atoms): 165 to 871 s each on 16 vCPUs (AMD EPYC, Intel Xeon).", "levels of the glass in our DFT code, once with HSE06 and twice with dielectric-dependent PBE0, 6 runs (100 atoms): 283 to 722 s each on 16 vCPUs (AMD EPYC, Intel Xeon).", "melt and quench of the insulator on the channel with PET-MAD, 10 runs (277 atoms): 1,294 to 1,531 s each on 16 vCPUs (AMD EPYC).", "r²SCAN relaxation of the stack in our DFT code, 10 runs (367 atoms): 445 to 1,188 s each on 16 vCPUs (AMD EPYC, Intel Xeon)."]}